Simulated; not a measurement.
{"formula": "Y2Ir3Al", "space_group": "R-3m", "property": "surface energy and work function", "of": {"face": "(0 1 -1 2)", "terminations": ["Y, with 2 Ir at 0.92 Å beneath it as cut", "IrAl, with Y at 0.95 Å beneath it as cut"]}, "method": {"name": "r²SCAN on a slab", "program": "dft", "known_error": "In our r²SCAN tests, work functions were 0.2 eV too low on average and up to 0.7 (37 faces of 16 crystals), and five elements' mean surface energies within 21% of measurement; compounds' are untested."}, "notes": ["The surface stress is rough: in our test on one face of a metal, it went from 0.8 to 1.9 N/m with the mesh and the thickness.", "The slab's two sides differ, so its energy and stress are their means, and any pair of numbers is in the order of the terminations.", "The slab is bare and stoichiometric. A learned potential (PET-OMat) chose its cut and starting positions, from which r²SCAN relaxed it, with its middle held. A reconstruction may have been missed, and no other thickness was tried.", "The values leave out spin–orbit coupling."], "values": {"mean_surface_energy_J_per_m2": 1.79, "work_function_eV": [3.05, 4.24], "mean_tensile_surface_stress_averaged_over_directions_N_per_m": 2.4, "outer_atoms_move_out_from_slab_middle_A": [{"Y": -0.07}, {"Ir": -0.22, "Al": -0.08}]}, "structure": {"cell": {"a": 5.572, "c": 11.931}, "sites": [["Y", "6c", 0, 0, 0.3726], ["Ir", "9d", 0.5, 0, 0.5], ["Al", "3a", 0, 0, 0]], "relaxed_in": "r²SCAN", "starting_structure": "a calculated one from the Alexandria database", "slab": {"atoms": 24, "thickness_A": 15.0, "surface_cell": {"a": 5.12, "b": 5.57, "gamma": 90.0}}}, "ground_state": {"method": "r²SCAN", "program": "dft", "energy_above_hull_meV_per_atom": 0, "magnetic_order": "none"}, "notes_on_the_results": {"notes": ["The cut breaks 24.6 Y–Ir (2.94 to 3.17 Å), 10.5 Y–Al (3.25 Å), 7.0 Ir–Al (2.56 Å), 7.0 Ir–Ir (2.79 Å) and 7.0 Y–Y (3.04 to 3.35 Å) bonds per nm², for the two new faces together.", "Another cut of this face gives 1.76 J/m²."]}, "run_times": {"this_property": ["The learned potential PET-OMat, first guess at the structure, which DFT may not use (6 atoms): 20 s on 4 vCPUs (Intel Xeon).", "The learned potential PET-OMat, screening and relaxations of candidate slabs, 3 runs (at most 112 atoms): from 28 s (1 face) to 2.0 min (12 faces) on 16 vCPUs, summing to 3.3 min.", "r²SCAN relaxation in a fixed cell, 7 runs (cell with vacuum): from 11 s (24 atoms, 49 k-points, 4 steps) to 2.5 min (24 atoms, 56 k-points, 8 steps) on 16 vCPUs, summing to 8.2 min.", "r²SCAN single point, 10 runs: from 25 s (24 atoms, 121 k-points, cell with vacuum) to 5.8 min (48 atoms, 66 k-points, cell with vacuum) on 16 vCPUs, summing to 13 min.", "r²SCAN single point, 3 runs (6 atoms): from 80 s (1,700 k-points) to 4.3 min (1,980 k-points) on 4 vCPUs (Intel Xeon), summing to 7.0 min.", "Together these used 7.1 vCPU-hours.", "These runs were for 7 cuts of its faces together."]}}